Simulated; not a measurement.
{"formula": "BaTm2CuO5", "space_group": "Pnma", "property": "the electronic and static permittivities, Born charges and optical vibrations at Γ", "method": {"name": "the dielectric response, starting from the crystal as relaxed in PBE+D3", "program": "our DFT code", "run_in": "PBE+D3", "as_run": ["Our DFT code calculated the response to a field and the vibrations at Γ by perturbation theory in PBE+D3, for the relaxed crystal, in its magnetic order and averaged over that order's domains."], "by_quantity": ["birefringence: PBE+D3, of the electrons alone, at long wavelengths; in size", "refractive index: PBE+D3, of the electrons alone, at long wavelengths"], "in_general": "Perturbation theory gives the electronic permittivity and, except in most magnets, the Born charges. Where it can't take the ground state's functional, another stands in. Harmonic vibrations give the ions' part. Against measurements, r²SCAN's electronic permittivity was typically 5% off (HSE06's 2%), at worst 31% high or 66% low, and the top frequency 3%. Across 120 crystals, r²SCAN's static permittivity was typically 4% off below 20, and 21% above. Our DFT code gives the electrons' response and force constants. A repeat uses VASP. Our own scripts take slopes where runs give only forces or Berry phases, impose symmetry and sum rules, find the modes, and apply Gonze and Lee's formulas.", "caveats": ["In our tests r²SCAN's ε∞ was 7% above measurement in GaAs, but 29% in Cu₂O, whose band edge has d states.", "Our PAW files hold the 4f electrons of Tm in the core, as those of a trivalent ion, so its 4f moments and levels are left out unless a method treats that shell by name."]}, "notes": ["Our DFT code calculated the response to a field and the vibrations at Γ by perturbation theory in PBE+D3, for the relaxed crystal, in its magnetic order and averaged over that order's domains."], "caution": "Some of these results are doubtful; see the notes after them.", "values": {"electronic_permittivity": 6.47, "static_permittivity": 20.1, "refractive_index": 2.543, "birefringence": 0.545, "lowest_optical_vibration_at_Γ_in_cm⁻¹": 62, "highest_vibration_at_Γ_without_the_longitudinal_shift_in_cm⁻¹": 599, "highest_vibration_at_Γ_with_the_longitudinal_shift_in_cm⁻¹": 600}, "structure": {"cell": {"a": 12.019, "b": 5.601, "c": 7.06}, "sites": [["Ba", "4c", 0.0953, 0.25, 0.0706], ["Tm", "4c", 0.2124, 0.25, 0.6157], ["Tm", "4c", 0.4259, 0.25, 0.898], ["Cu", "4c", 0.3392, 0.25, 0.2839], ["O", "4c", 0.3995, 0.25, 0.5853], ["O", "8d", 0.0671, 0.5039, 0.6622], ["O", "8d", 0.2272, 0.002, 0.3588]], "relaxed_in": "PBE+D3", "starting_structure": "a calculated one from the Materials Project"}, "notes_on_the_results": {"notes": ["Electronic permittivity ε∞, with the ions held: 7.03 along a, 7.54 along b and 4.84 along c, with a mean of 6.47. Well below the gap and above the vibrations, the mean gives a refractive index of 2.543, and the birefringence is 0.545. In PBE+D3, whose gaps are usually too narrow, the least direct gap is only 0.85 eV, so the index and the figures that follow from it may be too large. In our tests r²SCAN's ε∞ was 7% above measurement in GaAs, but 29% in Cu₂O, whose band edge has d states.", "Born charges in e, as means over directions, with their range over an element's sites: Ba +2.85, Tm +3.64 to +4.13, Cu +1.49, O −2.62 to −2.36.", "Static permittivity, with the ions free and the cell held: 19.6 along a, 21.1 along b and 19.7 along c, with a mean of 20.1. Of the 13.6 that the ions add to the mean, 2.19 comes from the vibration at 261 cm⁻¹ (kinetic energy 78% O and 17% Tm), 1.74 from that at 199 cm⁻¹ (45% O, 34% Cu and 20% Tm) and 1.36 from that at 96 cm⁻¹ (74% Ba and 16% Tm). The lowest vibration that adds 0.1 or more is at 92 cm⁻¹ (53% Ba and 41% Tm), and adds 0.16. The polar vibrations' mean frequency, weighted by what each adds and taken over inverse squares, is 170 cm⁻¹.", "Optical vibrations at Γ, without the longitudinal shift, run from 62 to 599 cm⁻¹, and number 105. The lowest one's kinetic energy is 58% Tm, 18% Ba, 14% O and 10% Cu, and the highest one's 100% O. With the field that a long polar wave brings, the highest frequency in any direction is 600 cm⁻¹."], "on_the_method": {"caveats": ["In PBE+D3, whose gaps are usually too narrow, the least direct gap is only 0.85 eV, so the index and the figures that follow from it may be too large."]}}, "run_times": {"this_calculation": ["Our DFT code, PBE+D3 DFPT Γ-point phonons, permittivity and Born charges with their ground state (72 atoms, 32 k-points, 144-point k-mesh for the field's response in a reduced basis, spin-polarised): 8.2 h on 32 vCPUs (AMD EPYC)."]}}